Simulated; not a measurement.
{"formula": "ScZrRu", "space_group": "C2/m", "property": "Bader charges", "method": {"name": "r²SCAN, with Bader's analysis of the density", "program": "our DFT code", "known_error": "In our tests on over 100 crystals, our DFT code's and VASP's mean charges of an element differed by 0.01 e in the median, and by about 0.3 e at most, in perchlorates, where our DFT code's match a calculation with all the electrons."}, "notes": ["A Bader charge is not an oxidation state: in a salt it's usually smaller, and in an alloy it also counts how the atoms share the space.", "Our own script averages the atoms' charges, and gives any maximum of the density on a bond between two like atoms of a non-metal or metalloid to those atoms.", "Electrons between the atoms, as in an electride, count as an atom's unless the density has a maximum there."], "values": {"mean_charges_e": {"Sc": 1.35, "Zr": 0.92, "Ru": -2.27}, "mean_basin_volumes_Å3": {"Sc": 13.1, "Zr": 19.3, "Ru": 28.0}}, "structure": {"cell": {"a": 5.978, "b": 9.216, "c": 5.18, "beta": 122.18}, "sites": [["Sc", "4i", 0.188, 0, 0.3603], ["Zr", "4g", 0, 0.3196, 0], ["Ru", "4h", 0, 0.2484, 0.5]], "relaxed_in": "r²SCAN", "starting_structure": "a calculated one from the Alexandria database"}, "ground_state": {"method": "r²SCAN", "program": "our DFT code", "energy_above_hull_meV_per_atom": 92, "magnetic_order": "none"}, "run_times": {"this_property": ["Our DFT code, r²SCAN single point with Bader charges (6 atoms, 810 k-points): 38 s on 4 vCPUs (Intel Xeon)."]}}